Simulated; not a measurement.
{"material": "amorphous Si₀.₈Nb₀.₂O₁.₈N₀.₂ on GaN", "family": "amorphous insulators on GaN and silicon carbide", "design": {"channel": "GaN", "host": "Si", "guest": "Nb", "share": 0.2, "nitrogen": 0.1}, "what": "one periodic stack of amorphous Si₀.₈Nb₀.₂O₁.₈N₀.₂ and GaN(0001), with two interfaces", "formula": "Ga120Nb8H18N130O78Si32", "method": "Quenched from the melt with the learned potential PET-MAD, and partly relaxed in r²SCAN with the channel's inner planes held. The barriers use this stack's line-up, HSE06 edges for the channel, and dielectric-dependent PBE0 edges for the vibrating glass. The channel is two mirrored halves, whose backs are capped with hydrogen and face each other across a gap.", "check_against_measurements": {"summary": "Barriers for holes were compared with 18 photoemission values from three groups, mostly of simple oxides on GaN. A change of insulator within one group's values was 0.63 eV off, against 1.03 eV for predicting no change, but among the metal oxides alone it was hardly better than predicting no change. Barriers for electrons failed the same check (1.6 eV off, no better than no change), and oxynitrides, the interface's own dipole and the other properties are unchecked.", "properties": {"barrier for holes": {"bar": "missed, with an error in a change of 0.63 eV, where 0.5 was allowed and predicting no change gives 1.03", "least_change_taken_as_resolved": "0.65 eV"}}, "failed": {"barrier for electrons": "an error in a change of 1.63 eV, against a bar of 0.50 and 1.60 for predicting no change"}}, "known_limit": "Against 12 measured cases on GaN and SiC, ten of this method's conduction edges were within about 0.8 eV, as often high as low. MgO's was about 3 eV too low, and that of an oxide of Al and Ti 1.5 eV too high. So a change in the barrier for electrons between insulators was no better than predicting none.", "caveats": ["By our own rule, a cell is partly crystallised if its cations' strongest Bragg peak is over half a perfect crystal's. Glassy ones have 0.15 to 0.4 of it, and some lie between.", "The hybrid's gaps of these glasses can miss those of real films by about 2 eV either way. Silica's is 9.9 eV against a measured 8.9 (Afanas'ev and Stesmans, 2000), and MgO's barriers on GaN are 2.3 eV for holes and 0.1 for electrons, against a measured 1.2 and 2.8 (Supardan and colleagues, 2019)."], "against_photoemission": "This very pair wasn't compared. In the check's SiO₂ on GaN, the barrier for holes is within 0.1 eV of the median of 2 series of measurements (whose values span 1.2 eV). Nitrogen moves the valence edge, and this design may miss by another amount.", "quench_ps": 13.8, "partly_crystallised": false, "strongest_bragg_peak_of_the_cations": 0.27, "barriers_ev": {"electrons": 1.749, "holes": 1.486}, "r2scan_gap_at_one_k_point_ev": 1.844, "largest_force_left_ev_angstrom": 0.062, "structure_from_learned_potential": {"lattice_angstrom": [[9.567, 5.524, 0.0], [-9.567, 5.524, 0.0], [0.0, 0.0, 46.919]], "sites_fractional": [["Ga", 0.9999, 0.5178, 0.6006], ["Ga", 0.169, 0.8452, 0.5969], ["Ga", 0.007, 0.0121, 0.599], ["Ga", 0.1729, 0.3403, 0.5993], ["Ga", 0.3318, 0.6769, 0.5988], ["Ga", 0.3474, 0.1858, 0.6048], ["Ga", 0.5071, 0.5082, 0.5947], ["Ga", 0.6613, 0.8383, 0.5951], ["Ga", 0.4993, 0.008, 0.594], ["Ga", 0.6715, 0.3436, 0.5983], ["Ga", 0.8315, 0.6781, 0.5969], ["Ga", 0.8324, 0.1688, 0.5978], ["N", 0.1663, 0.6745, 0.5839], ["N", 0.3358, 0.0149, 0.5855], ["N", 0.1779, 0.1759, 0.5859], ["N", 0.3375, 0.5108, 0.5852], ["N", 0.4945, 0.8396, 0.5825], ["N", 0.5035, 0.3377, 0.5836], ["N", 0.6693, 0.679, 0.5822], ["N", 0.8353, 0.0054, 0.5843], ["N", 0.6713, 0.1736, 0.5837], ["N", 0.8333, 0.5101, 0.5845], ["N", 0.0006, 0.8443, 0.5836], ["N", 0.0009, 0.3425, 0.5885], ["Ga", 0.1665, 0.6675, 0.5429], ["Ga", 0.3328, 0.0029, 0.5432], ["Ga", 0.1697, 0.1676, 0.544], ["Ga", 0.3337, 0.5017, 0.543], ["Ga", 0.4984, 0.8332, 0.5416], ["Ga", 0.4993, 0.3317, 0.5428], ["Ga", 0.6677, 0.6681, 0.5414], ["Ga", 0.8345, 0.0007, 0.5426], ["Ga", 0.668, 0.1681, 0.5422], ["Ga", 0.8333, 0.5011, 0.543], ["Ga", 0.9999, 0.835, 0.5426], ["Ga", 0.0006, 0.3352, 0.5439], ["N", 0.0, 0.5, 0.529], ["N", 0.1667, 0.8333, 0.529], ["N", 0.0, 0.0, 0.529], ["N", 0.1667, 0.3333, 0.529], ["N", 0.3333, 0.6667, 0.529], ["N", 0.3333, 0.1667, 0.529], ["N", 0.5, 0.5, 0.529], ["N", 0.6667, 0.8333, 0.529], ["N", 0.5, 0.0, 0.529], ["N", 0.6667, 0.3333, 0.529], ["N", 0.8333, 0.6667, 0.529], ["N", 0.8333, 0.1667, 0.529], ["Ga", 0.0, 0.5, 0.4873], ["Ga", 0.1667, 0.8333, 0.4873], ["Ga", 0.0, 0.0, 0.4873], ["Ga", 0.1667, 0.3333, 0.4873], ["Ga", 0.3333, 0.6667, 0.4873], ["Ga", 0.3333, 0.1667, 0.4873], ["Ga", 0.5, 0.5, 0.4873], ["Ga", 0.6667, 0.8333, 0.4873], ["Ga", 0.5, 0.0, 0.4873], ["Ga", 0.6667, 0.3333, 0.4873], ["Ga", 0.8333, 0.6667, 0.4873], ["Ga", 0.8333, 0.1667, 0.4873], ["N", 0.1667, 0.6667, 0.4736], ["N", 0.3333, 1.0, 0.4736], ["N", 0.1667, 0.1667, 0.4736], ["N", 0.3333, 0.5, 0.4736], ["N", 0.5, 0.8333, 0.4736], ["N", 0.5, 0.3333, 0.4736], ["N", 0.6667, 0.6667, 0.4736], ["N", 0.8333, 1.0, 0.4736], ["N", 0.6667, 0.1667, 0.4736], ["N", 0.8333, 0.5, 0.4736], ["N", 0.0, 0.8333, 0.4736], ["N", 1.0, 0.3333, 0.4736], ["Ga", 0.1667, 0.6667, 0.4319], ["Ga", 0.3333, 1.0, 0.4319], ["Ga", 0.1667, 0.1667, 0.4319], ["Ga", 0.3333, 0.5, 0.4319], ["Ga", 0.5, 0.8333, 0.4319], ["Ga", 0.5, 0.3333, 0.4319], ["Ga", 0.6667, 0.6667, 0.4319], ["Ga", 0.8333, 1.0, 0.4319], ["Ga", 0.6667, 0.1667, 0.4319], ["Ga", 0.8333, 0.5, 0.4319], ["Ga", 0.0, 0.8333, 0.4319], ["Ga", 1.0, 0.3333, 0.4319], ["N", 0.0, 0.5, 0.4183], ["N", 0.1667, 0.8333, 0.4183], ["N", 0.0, 0.0, 0.4183], ["N", 0.1667, 0.3333, 0.4183], ["N", 0.3333, 0.6667, 0.4183], ["N", 0.3333, 0.1667, 0.4183], ["N", 0.5, 0.5, 0.4183], ["N", 0.6667, 0.8333, 0.4183], ["N", 0.5, 0.0, 0.4183], ["N", 0.6667, 0.3333, 0.4183], ["N", 0.8333, 0.6667, 0.4183], ["N", 0.8333, 0.1667, 0.4183], ["Ga", 0.0, 0.5, 0.3766], ["Ga", 0.1667, 0.8333, 0.3766], ["Ga", 0.0, 0.0, 0.3766], ["Ga", 0.1667, 0.3333, 0.3766], ["Ga", 0.3333, 0.6667, 0.3766], ["Ga", 0.3333, 0.1667, 0.3766], ["Ga", 0.5, 0.5, 0.3766], ["Ga", 0.6667, 0.8333, 0.3766], ["Ga", 0.5, 0.0, 0.3766], ["Ga", 0.6667, 0.3333, 0.3766], ["Ga", 0.8333, 0.6667, 0.3766], ["Ga", 0.8333, 0.1667, 0.3766], ["N", 0.1667, 0.6667, 0.3629], ["N", 0.3333, 1.0, 0.3629], ["N", 0.1667, 0.1667, 0.3629], ["N", 0.3333, 0.5, 0.3629], ["N", 0.5, 0.8333, 0.3629], ["N", 0.5, 0.3333, 0.3629], ["N", 0.6667, 0.6667, 0.3629], ["N", 0.8333, 1.0, 0.3629], ["N", 0.6667, 0.1667, 0.3629], ["N", 0.8333, 0.5, 0.3629], ["N", 0.0, 0.8333, 0.3629], ["N", 1.0, 0.3333, 0.3629], ["H", 0.3333, 1.0, 0.3412], ["H", 0.1667, 0.1667, 0.3412], ["H", 0.3333, 0.5, 0.3412], ["H", 0.5, 0.8333, 0.3412], ["H", 0.6667, 0.6667, 0.3412], ["H", 0.6667, 0.1667, 0.3412], ["H", 0.8333, 0.5, 0.3412], ["H", 0.0, 0.8333, 0.3412], ["H", 1.0, 0.3333, 0.3412], ["Ga", 0.9895, 0.4991, 0.9948], ["Ga", 0.1488, 0.817, 1.0], ["Ga", 0.998, 0.0034, 0.0015], ["Ga", 0.1665, 0.3336, 0.9993], ["Ga", 0.3328, 0.6636, 0.0075], ["Ga", 0.3255, 0.1496, 0.9982], ["Ga", 0.4991, 0.4991, 0.0018], ["Ga", 0.6684, 0.8299, 0.0011], ["Ga", 0.4957, 0.9946, 0.0018], ["Ga", 0.6623, 0.3246, 0.0001], ["Ga", 0.8368, 0.6621, 0.9975], ["Ga", 0.8294, 0.1615, 0.0029], ["N", 0.1627, 0.6565, 0.0134], ["N", 0.3221, 0.9842, 0.0146], ["N", 0.1697, 0.1688, 0.013], ["N", 0.3336, 0.4972, 0.0153], ["N", 0.5012, 0.8288, 0.0144], ["N", 0.4928, 0.3256, 0.0113], ["N", 0.6675, 0.6618, 0.0139], ["N", 0.8289, 0.9974, 0.0158], ["N", 0.6625, 0.1601, 0.0155], ["N", 0.8267, 0.4934, 0.0132], ["N", 0.9932, 0.835, 0.014], ["N", 0.9985, 0.3335, 0.0119], ["Ga", 0.164, 0.6651, 0.0556], ["Ga", 0.3313, 0.9979, 0.0554], ["Ga", 0.1677, 0.1672, 0.0548], ["Ga", 0.3333, 0.4981, 0.0567], ["Ga", 0.502, 0.8346, 0.0563], ["Ga", 0.499, 0.3315, 0.0545], ["Ga", 0.668, 0.6663, 0.0552], ["Ga", 0.8331, 0.9999, 0.0564], ["Ga", 0.6666, 0.1664, 0.0562], ["Ga", 0.833, 0.4996, 0.0545], ["Ga", 0.9986, 0.8334, 0.0553], ["Ga", 0.0004, 0.3348, 0.0543], ["N", 0.0, 0.5, 0.069], ["N", 0.1667, 0.8333, 0.069], ["N", 0.0, 0.0, 0.069], ["N", 0.1667, 0.3333, 0.069], ["N", 0.3333, 0.6667, 0.069], ["N", 0.3333, 0.1667, 0.069], ["N", 0.5, 0.5, 0.069], ["N", 0.6667, 0.8333, 0.069], ["N", 0.5, 0.0, 0.069], ["N", 0.6667, 0.3333, 0.069], ["N", 0.8333, 0.6667, 0.069], ["N", 0.8333, 0.1667, 0.069], ["Ga", 0.0, 0.5, 0.1107], ["Ga", 0.1667, 0.8333, 0.1107], ["Ga", 0.0, 0.0, 0.1107], ["Ga", 0.1667, 0.3333, 0.1107], ["Ga", 0.3333, 0.6667, 0.1107], ["Ga", 0.3333, 0.1667, 0.1107], ["Ga", 0.5, 0.5, 0.1107], ["Ga", 0.6667, 0.8333, 0.1107], ["Ga", 0.5, 0.0, 0.1107], ["Ga", 0.6667, 0.3333, 0.1107], ["Ga", 0.8333, 0.6667, 0.1107], ["Ga", 0.8333, 0.1667, 0.1107], ["N", 0.1667, 0.6667, 0.1244], ["N", 0.3333, 1.0, 0.1244], ["N", 0.1667, 0.1667, 0.1244], ["N", 0.3333, 0.5, 0.1244], ["N", 0.5, 0.8333, 0.1244], ["N", 0.5, 0.3333, 0.1244], ["N", 0.6667, 0.6667, 0.1244], ["N", 0.8333, 1.0, 0.1244], ["N", 0.6667, 0.1667, 0.1244], ["N", 0.8333, 0.5, 0.1244], ["N", 0.0, 0.8333, 0.1244], ["N", 1.0, 0.3333, 0.1244], ["Ga", 0.1667, 0.6667, 0.1661], ["Ga", 0.3333, 1.0, 0.1661], ["Ga", 0.1667, 0.1667, 0.1661], ["Ga", 0.3333, 0.5, 0.1661], ["Ga", 0.5, 0.8333, 0.1661], ["Ga", 0.5, 0.3333, 0.1661], ["Ga", 0.6667, 0.6667, 0.1661], ["Ga", 0.8333, 1.0, 0.1661], ["Ga", 0.6667, 0.1667, 0.1661], ["Ga", 0.8333, 0.5, 0.1661], ["Ga", 0.0, 0.8333, 0.1661], ["Ga", 1.0, 0.3333, 0.1661], ["N", 0.0, 0.5, 0.1797], ["N", 0.1667, 0.8333, 0.1797], ["N", 0.0, 0.0, 0.1797], ["N", 0.1667, 0.3333, 0.1797], ["N", 0.3333, 0.6667, 0.1797], ["N", 0.3333, 0.1667, 0.1797], ["N", 0.5, 0.5, 0.1797], ["N", 0.6667, 0.8333, 0.1797], ["N", 0.5, 0.0, 0.1797], ["N", 0.6667, 0.3333, 0.1797], ["N", 0.8333, 0.6667, 0.1797], ["N", 0.8333, 0.1667, 0.1797], ["Ga", 0.0, 0.5, 0.2214], ["Ga", 0.1667, 0.8333, 0.2214], ["Ga", 0.0, 0.0, 0.2214], ["Ga", 0.1667, 0.3333, 0.2214], ["Ga", 0.3333, 0.6667, 0.2214], ["Ga", 0.3333, 0.1667, 0.2214], ["Ga", 0.5, 0.5, 0.2214], ["Ga", 0.6667, 0.8333, 0.2214], ["Ga", 0.5, 0.0, 0.2214], ["Ga", 0.6667, 0.3333, 0.2214], ["Ga", 0.8333, 0.6667, 0.2214], ["Ga", 0.8333, 0.1667, 0.2214], ["N", 0.1667, 0.6667, 0.2351], ["N", 0.3333, 1.0, 0.2351], ["N", 0.1667, 0.1667, 0.2351], ["N", 0.3333, 0.5, 0.2351], ["N", 0.5, 0.8333, 0.2351], ["N", 0.5, 0.3333, 0.2351], ["N", 0.6667, 0.6667, 0.2351], ["N", 0.8333, 1.0, 0.2351], ["N", 0.6667, 0.1667, 0.2351], ["N", 0.8333, 0.5, 0.2351], ["N", 0.0, 0.8333, 0.2351], ["N", 1.0, 0.3333, 0.2351], ["H", 0.3333, 1.0, 0.2568], ["H", 0.1667, 0.1667, 0.2568], ["H", 0.3333, 0.5, 0.2568], ["H", 0.5, 0.8333, 0.2568], ["H", 0.6667, 0.6667, 0.2568], ["H", 0.6667, 0.1667, 0.2568], ["H", 0.8333, 0.5, 0.2568], ["H", 0.0, 0.8333, 0.2568], ["H", 1.0, 0.3333, 0.2568], ["Si", 0.0811, 0.7629, 0.7053], ["O", 0.0313, 0.1824, 0.7434], ["Si", 0.8336, 0.9963, 0.9496], ["N", 0.5259, 0.3814, 0.7892], ["O", 0.1545, 0.72, 0.679], ["O", 0.4413, 0.9519, 0.7246], ["Si", 0.5512, 0.1888, 0.6507], ["Si", 0.3857, 0.6205, 0.8341], ["O", 0.1877, 0.9083, 0.7206], ["O", 0.66, 0.2781, 0.9628], ["O", 0.9232, 0.4227, 0.9571], ["O", 0.3761, 0.7291, 0.6924], ["O", 0.6551, 0.2488, 0.7409], ["O", 0.9809, 0.0411, 0.9646], ["O", 0.1193, 0.9827, 0.8256], ["Si", 0.1487, 0.9085, 0.852], ["N", 0.9564, 0.47, 0.8287], ["O", 0.6997, 0.2648, 0.8023], ["Si", 0.2381, 0.3932, 0.6683], ["O", 0.1093, 0.9711, 0.88], ["O", 0.4878, 0.9849, 0.9638], ["Si", 0.5366, 0.7336, 0.7543], ["O", 0.8198, 0.476, 0.7669], ["O", 0.2173, 0.3422, 0.6365], ["O", 0.4718, 0.1209, 0.9185], ["O", 0.8374, 0.202, 0.8437], ["N", 0.1293, 0.4341, 0.7827], ["Si", 0.9029, 0.059, 0.6592], ["Si", 0.3027, 0.4899, 0.7754], ["Si", 0.7882, 0.2724, 0.9476], ["O", 0.3183, 0.2537, 0.8327], ["Nb", 0.8707, 0.575, 0.8544], ["O", 0.3854, 0.5573, 0.8653], ["N", 0.4277, 0.2338, 0.6445], ["Si", 0.2578, 0.7212, 0.9178], ["Si", 0.6459, 0.8403, 0.8096], ["O", 0.5322, 0.3575, 0.8932], ["O", 0.0146, 0.0704, 0.6366], ["Si", 0.0255, 0.7269, 0.6501], ["O", 0.5253, 0.7781, 0.8338], ["O", 0.7549, 0.6158, 0.9587], ["O", 0.8711, 0.7304, 0.6359], ["O", 0.2043, 0.1653, 0.7838], ["Nb", 0.3765, 0.2459, 0.7635], ["Si", 0.3346, 0.5043, 0.9427], ["O", 0.6945, 0.3114, 0.6364], ["N", 0.0672, 0.7264, 0.8555], ["O", 0.0902, 0.6213, 0.9195], ["O", 0.7891, 0.0913, 0.6403], ["O", 0.8237, 0.9027, 0.6719], ["O", 0.6084, 0.8297, 0.6328], ["O", 0.5839, 0.848, 0.7794], ["O", 0.831, 0.7326, 0.8681], ["O", 0.3159, 0.704, 0.6369], ["Nb", 0.7096, 0.5961, 0.7848], ["O", 0.0225, 0.646, 0.7302], ["O", 0.0144, 0.6833, 0.9729], ["O", 0.8077, 0.1356, 0.9605], ["O", 0.0358, 0.3805, 0.7243], ["Si", 0.5703, 0.2542, 0.7119], ["O", 0.7673, 0.2473, 0.914], ["O", 0.0494, 0.179, 0.8245], ["Nb", 0.9171, 0.8947, 0.8892], ["O", 0.792, 0.5764, 0.8196], ["Si", 0.4998, 0.8683, 0.706], ["Si", 0.0217, 0.3172, 0.757], ["O", 0.3017, 0.0789, 0.962], ["O", 0.9552, 0.7963, 0.9222], ["O", 0.8897, 0.7201, 0.7681], ["Si", 0.0979, 0.5419, 0.8068], ["O", 0.2978, 0.7313, 0.8845], ["O", 0.4909, 0.5617, 0.9614], ["O", 0.6998, 0.7282, 0.8077], ["O", 0.8334, 0.5362, 0.8986], ["N", 0.4044, 0.1863, 0.7246], ["N", 0.9645, 0.7594, 0.6824], ["O", 0.3007, 0.9182, 0.8493], ["O", 0.183, 0.2797, 0.694], ["N", 0.2435, 0.6414, 0.8289], ["O", 0.3394, 0.0445, 0.7682], ["O", 0.5499, 0.48, 0.8466], ["O", 0.846, 0.9793, 0.9161], ["Si", 0.3398, 0.0119, 0.7346], ["O", 0.3302, 0.6483, 0.9366], ["Si", 0.234, 0.7476, 0.8543], ["O", 0.3688, 0.6371, 0.7582], ["O", 0.3547, 0.4357, 0.9144], ["Si", 0.1711, 0.1434, 0.8171], ["Nb", 0.5427, 0.4458, 0.6646], ["O", 0.3223, 0.3848, 0.7543], ["Si", 0.4468, 0.4017, 0.8199], ["N", 0.6999, 0.8367, 0.9612], ["Nb", 0.5036, 0.5035, 0.8865], ["Si", 0.388, 0.0193, 0.9444], ["Si", 0.0427, 0.245, 0.7108], ["Si", 0.6247, 0.9649, 0.648], ["O", 0.587, 0.8217, 0.7257], ["O", 0.2807, 0.8651, 0.9309], ["O", 0.5952, 0.5197, 0.6287], ["O", 0.8656, 0.2566, 0.7687], ["Si", 0.8041, 0.3157, 0.8303], ["O", 0.6761, 0.6339, 0.6778], ["O", 0.5759, 0.1673, 0.6844], ["O", 0.566, 0.0948, 0.8664], ["O", 0.1513, 0.8622, 0.635], ["O", 0.0825, 0.651, 0.785], ["O", 0.6228, 0.4061, 0.6987], ["Si", 0.8229, 0.7578, 0.6684], ["Nb", 0.6096, 0.2246, 0.8907], ["Si", 0.7507, 0.3043, 0.7692], ["O", 0.7359, 0.3625, 0.8566], ["O", 0.4039, 0.4801, 0.6758], ["Si", 0.6531, 0.6769, 0.9471], ["O", 0.5271, 0.0323, 0.6361], ["N", 0.3847, 0.5103, 0.8082], ["Si", 0.8906, 0.0963, 0.8361], ["O", 0.7803, 0.9896, 0.8137], ["O", 0.6282, 0.6533, 0.9127], ["O", 0.6076, 0.6359, 0.7569], ["O", 0.8893, 0.0074, 0.8631], ["O", 0.173, 0.494, 0.6731], ["Nb", 0.9312, 0.6259, 0.9315], ["O", 0.9261, 0.1554, 0.687], ["Si", 0.9661, 0.6298, 0.762], ["O", 0.9947, 0.5784, 0.6371], ["O", 0.6088, 0.9582, 0.6815], ["O", 0.2111, 0.3983, 0.9626], ["Si", 0.2571, 0.6603, 0.6683]]}, "structure_after_r2scan": {"lattice_angstrom": [[9.567, 5.524, 0.0], [-9.567, 5.524, 0.0], [0.0, 0.0, 46.919]], "sites_fractional": [["Ga", 0.0019, 0.5169, 0.6003], ["Ga", 0.1702, 0.8422, 0.5969], ["Ga", 0.0081, 0.0074, 0.5984], ["Ga", 0.1706, 0.3365, 0.5986], ["Ga", 0.334, 0.6753, 0.5986], ["Ga", 0.3492, 0.1812, 0.6036], ["Ga", 0.5128, 0.5059, 0.5948], ["Ga", 0.6644, 0.8388, 0.5953], ["Ga", 0.5021, 0.0057, 0.5946], ["Ga", 0.6732, 0.3439, 0.5991], ["Ga", 0.8311, 0.6739, 0.5981], ["Ga", 0.8356, 0.1695, 0.5977], ["N", 0.1689, 0.6729, 0.5837], ["N", 0.3382, 0.0113, 0.5853], ["N", 0.1784, 0.1736, 0.5855], ["N", 0.3401, 0.5074, 0.5863], ["N", 0.4972, 0.8381, 0.5826], ["N", 0.5049, 0.3353, 0.583], ["N", 0.6713, 0.6789, 0.5825], ["N", 0.8378, 0.0058, 0.5843], ["N", 0.6725, 0.1723, 0.584], ["N", 0.8349, 0.5086, 0.5845], ["N", 0.0011, 0.8397, 0.5836], ["N", 0.0016, 0.3425, 0.5872], ["Ga", 0.1665, 0.6672, 0.5428], ["Ga", 0.3333, 0.0024, 0.5432], ["Ga", 0.1696, 0.1672, 0.5438], ["Ga", 0.3341, 0.5013, 0.5434], ["Ga", 0.4988, 0.8333, 0.5418], ["Ga", 0.4998, 0.3315, 0.5425], ["Ga", 0.6683, 0.6684, 0.5417], ["Ga", 0.8348, 0.0009, 0.5427], ["Ga", 0.6681, 0.1682, 0.5425], ["Ga", 0.8333, 0.501, 0.5432], ["Ga", 0.9998, 0.8342, 0.5427], ["Ga", 0.0001, 0.3353, 0.5438], ["N", 0.0, 0.5, 0.529], ["N", 0.1667, 0.8333, 0.529], ["N", 0.0, 0.0, 0.529], ["N", 0.1667, 0.3333, 0.529], ["N", 0.3333, 0.6667, 0.529], ["N", 0.3333, 0.1667, 0.529], ["N", 0.5, 0.5, 0.529], ["N", 0.6667, 0.8333, 0.529], ["N", 0.5, 0.0, 0.529], ["N", 0.6667, 0.3333, 0.529], ["N", 0.8333, 0.6667, 0.529], ["N", 0.8333, 0.1667, 0.529], ["Ga", 0.0, 0.5, 0.4873], ["Ga", 0.1667, 0.8333, 0.4873], ["Ga", 0.0, 0.0, 0.4873], ["Ga", 0.1667, 0.3333, 0.4873], ["Ga", 0.3333, 0.6667, 0.4873], ["Ga", 0.3333, 0.1667, 0.4873], ["Ga", 0.5, 0.5, 0.4873], ["Ga", 0.6667, 0.8333, 0.4873], ["Ga", 0.5, 0.0, 0.4873], ["Ga", 0.6667, 0.3333, 0.4873], ["Ga", 0.8333, 0.6667, 0.4873], ["Ga", 0.8333, 0.1667, 0.4873], ["N", 0.1667, 0.6667, 0.4736], ["N", 0.3333, 1.0, 0.4736], ["N", 0.1667, 0.1667, 0.4736], ["N", 0.3333, 0.5, 0.4736], ["N", 0.5, 0.8333, 0.4736], ["N", 0.5, 0.3333, 0.4736], ["N", 0.6667, 0.6667, 0.4736], ["N", 0.8333, 1.0, 0.4736], ["N", 0.6667, 0.1667, 0.4736], ["N", 0.8333, 0.5, 0.4736], ["N", 0.0, 0.8333, 0.4736], ["N", 1.0, 0.3333, 0.4736], ["Ga", 0.1667, 0.6667, 0.4319], ["Ga", 0.3333, 1.0, 0.4319], ["Ga", 0.1667, 0.1667, 0.4319], ["Ga", 0.3333, 0.5, 0.4319], ["Ga", 0.5, 0.8333, 0.4319], ["Ga", 0.5, 0.3333, 0.4319], ["Ga", 0.6667, 0.6667, 0.4319], ["Ga", 0.8333, 1.0, 0.4319], ["Ga", 0.6667, 0.1667, 0.4319], ["Ga", 0.8333, 0.5, 0.4319], ["Ga", 0.0, 0.8333, 0.4319], ["Ga", 1.0, 0.3333, 0.4319], ["N", 0.0, 0.5, 0.4183], ["N", 0.1667, 0.8333, 0.4183], ["N", 0.0, 0.0, 0.4183], ["N", 0.1667, 0.3333, 0.4183], ["N", 0.3333, 0.6667, 0.4183], ["N", 0.3333, 0.1667, 0.4183], ["N", 0.5, 0.5, 0.4183], ["N", 0.6667, 0.8333, 0.4183], ["N", 0.5, 0.0, 0.4183], ["N", 0.6667, 0.3333, 0.4183], ["N", 0.8333, 0.6667, 0.4183], ["N", 0.8333, 0.1667, 0.4183], ["Ga", 0.0, 0.5, 0.3766], ["Ga", 0.1667, 0.8333, 0.3766], ["Ga", 0.0, 0.0, 0.3766], ["Ga", 0.1667, 0.3333, 0.3766], ["Ga", 0.3333, 0.6667, 0.3766], ["Ga", 0.3333, 0.1667, 0.3766], ["Ga", 0.5, 0.5, 0.3766], ["Ga", 0.6667, 0.8333, 0.3766], ["Ga", 0.5, 0.0, 0.3766], ["Ga", 0.6667, 0.3333, 0.3766], ["Ga", 0.8333, 0.6667, 0.3766], ["Ga", 0.8333, 0.1667, 0.3766], ["N", 0.1667, 0.6667, 0.3629], ["N", 0.3333, 1.0, 0.3629], ["N", 0.1667, 0.1667, 0.3629], ["N", 0.3333, 0.5, 0.3629], ["N", 0.5, 0.8333, 0.3629], ["N", 0.5, 0.3333, 0.3629], ["N", 0.6667, 0.6667, 0.3629], ["N", 0.8333, 1.0, 0.3629], ["N", 0.6667, 0.1667, 0.3629], ["N", 0.8333, 0.5, 0.3629], ["N", 0.0, 0.8333, 0.3629], ["N", 1.0, 0.3333, 0.3629], ["H", 0.3333, 1.0, 0.3412], ["H", 0.1667, 0.1667, 0.3412], ["H", 0.3333, 0.5, 0.3412], ["H", 0.5, 0.8333, 0.3412], ["H", 0.6667, 0.6667, 0.3412], ["H", 0.6667, 0.1667, 0.3412], ["H", 0.8333, 0.5, 0.3412], ["H", 0.0, 0.8333, 0.3412], ["H", 1.0, 0.3333, 0.3412], ["Ga", 0.9888, 0.4971, 0.9945], ["Ga", 0.1478, 0.8135, 0.9996], ["Ga", 0.9975, 0.0008, 0.0009], ["Ga", 0.1659, 0.3312, 0.9994], ["Ga", 0.333, 0.6627, 0.0069], ["Ga", 0.3251, 0.1469, 0.9973], ["Ga", 0.4981, 0.4967, 0.0017], ["Ga", 0.668, 0.8276, 0.0005], ["Ga", 0.4954, 0.9925, 0.0014], ["Ga", 0.6615, 0.3219, 0.9992], ["Ga", 0.8349, 0.6587, 0.9975], ["Ga", 0.829, 0.159, 0.0024], ["N", 0.1628, 0.6545, 0.0136], ["N", 0.3217, 0.9822, 0.0142], ["N", 0.1694, 0.1659, 0.0126], ["N", 0.333, 0.4957, 0.0151], ["N", 0.5015, 0.8276, 0.0143], ["N", 0.4924, 0.3234, 0.0109], ["N", 0.6664, 0.6598, 0.0139], ["N", 0.8289, 0.9954, 0.0154], ["N", 0.6624, 0.1584, 0.0151], ["N", 0.8255, 0.4905, 0.013], ["N", 0.9924, 0.832, 0.0136], ["N", 0.9978, 0.331, 0.0119], ["Ga", 0.1642, 0.665, 0.0556], ["Ga", 0.3312, 0.9976, 0.0551], ["Ga", 0.1677, 0.1667, 0.0546], ["Ga", 0.3332, 0.4982, 0.0565], ["Ga", 0.502, 0.8344, 0.0561], ["Ga", 0.499, 0.331, 0.0543], ["Ga", 0.6679, 0.6662, 0.0551], ["Ga", 0.833, 0.9997, 0.0561], ["Ga", 0.6665, 0.1662, 0.0559], ["Ga", 0.8326, 0.4991, 0.0543], ["Ga", 0.9984, 0.8331, 0.0551], ["Ga", 0.0001, 0.3344, 0.0542], ["N", 0.0, 0.5, 0.069], ["N", 0.1667, 0.8333, 0.069], ["N", 0.0, 0.0, 0.069], ["N", 0.1667, 0.3333, 0.069], ["N", 0.3333, 0.6667, 0.069], ["N", 0.3333, 0.1667, 0.069], ["N", 0.5, 0.5, 0.069], ["N", 0.6667, 0.8333, 0.069], ["N", 0.5, 0.0, 0.069], ["N", 0.6667, 0.3333, 0.069], ["N", 0.8333, 0.6667, 0.069], ["N", 0.8333, 0.1667, 0.069], ["Ga", 0.0, 0.5, 0.1107], ["Ga", 0.1667, 0.8333, 0.1107], ["Ga", 0.0, 0.0, 0.1107], ["Ga", 0.1667, 0.3333, 0.1107], ["Ga", 0.3333, 0.6667, 0.1107], ["Ga", 0.3333, 0.1667, 0.1107], ["Ga", 0.5, 0.5, 0.1107], ["Ga", 0.6667, 0.8333, 0.1107], ["Ga", 0.5, 0.0, 0.1107], ["Ga", 0.6667, 0.3333, 0.1107], ["Ga", 0.8333, 0.6667, 0.1107], ["Ga", 0.8333, 0.1667, 0.1107], ["N", 0.1667, 0.6667, 0.1244], ["N", 0.3333, 1.0, 0.1244], ["N", 0.1667, 0.1667, 0.1244], ["N", 0.3333, 0.5, 0.1244], ["N", 0.5, 0.8333, 0.1244], ["N", 0.5, 0.3333, 0.1244], ["N", 0.6667, 0.6667, 0.1244], ["N", 0.8333, 1.0, 0.1244], ["N", 0.6667, 0.1667, 0.1244], ["N", 0.8333, 0.5, 0.1244], ["N", 0.0, 0.8333, 0.1244], ["N", 1.0, 0.3333, 0.1244], ["Ga", 0.1667, 0.6667, 0.1661], ["Ga", 0.3333, 1.0, 0.1661], ["Ga", 0.1667, 0.1667, 0.1661], ["Ga", 0.3333, 0.5, 0.1661], ["Ga", 0.5, 0.8333, 0.1661], ["Ga", 0.5, 0.3333, 0.1661], ["Ga", 0.6667, 0.6667, 0.1661], ["Ga", 0.8333, 1.0, 0.1661], ["Ga", 0.6667, 0.1667, 0.1661], ["Ga", 0.8333, 0.5, 0.1661], ["Ga", 0.0, 0.8333, 0.1661], ["Ga", 1.0, 0.3333, 0.1661], ["N", 0.0, 0.5, 0.1797], ["N", 0.1667, 0.8333, 0.1797], ["N", 0.0, 0.0, 0.1797], ["N", 0.1667, 0.3333, 0.1797], ["N", 0.3333, 0.6667, 0.1797], ["N", 0.3333, 0.1667, 0.1797], ["N", 0.5, 0.5, 0.1797], ["N", 0.6667, 0.8333, 0.1797], ["N", 0.5, 0.0, 0.1797], ["N", 0.6667, 0.3333, 0.1797], ["N", 0.8333, 0.6667, 0.1797], ["N", 0.8333, 0.1667, 0.1797], ["Ga", 0.0, 0.5, 0.2214], ["Ga", 0.1667, 0.8333, 0.2214], ["Ga", 0.0, 0.0, 0.2214], ["Ga", 0.1667, 0.3333, 0.2214], ["Ga", 0.3333, 0.6667, 0.2214], ["Ga", 0.3333, 0.1667, 0.2214], ["Ga", 0.5, 0.5, 0.2214], ["Ga", 0.6667, 0.8333, 0.2214], ["Ga", 0.5, 0.0, 0.2214], ["Ga", 0.6667, 0.3333, 0.2214], ["Ga", 0.8333, 0.6667, 0.2214], ["Ga", 0.8333, 0.1667, 0.2214], ["N", 0.1667, 0.6667, 0.2351], ["N", 0.3333, 1.0, 0.2351], ["N", 0.1667, 0.1667, 0.2351], ["N", 0.3333, 0.5, 0.2351], ["N", 0.5, 0.8333, 0.2351], ["N", 0.5, 0.3333, 0.2351], ["N", 0.6667, 0.6667, 0.2351], ["N", 0.8333, 1.0, 0.2351], ["N", 0.6667, 0.1667, 0.2351], ["N", 0.8333, 0.5, 0.2351], ["N", 0.0, 0.8333, 0.2351], ["N", 1.0, 0.3333, 0.2351], ["H", 0.3333, 1.0, 0.2568], ["H", 0.1667, 0.1667, 0.2568], ["H", 0.3333, 0.5, 0.2568], ["H", 0.5, 0.8333, 0.2568], ["H", 0.6667, 0.6667, 0.2568], ["H", 0.6667, 0.1667, 0.2568], ["H", 0.8333, 0.5, 0.2568], ["H", 0.0, 0.8333, 0.2568], ["H", 1.0, 0.3333, 0.2568], ["Si", 0.0838, 0.7536, 0.7062], ["O", 0.0464, 0.1839, 0.7426], ["Si", 0.8326, 0.9893, 0.9488], ["N", 0.5364, 0.3769, 0.79], ["O", 0.1624, 0.7218, 0.6794], ["O", 0.4507, 0.9455, 0.7248], ["Si", 0.5538, 0.1857, 0.6508], ["Si", 0.391, 0.6142, 0.8341], ["O", 0.1912, 0.8905, 0.7239], ["O", 0.6584, 0.2727, 0.9618], ["O", 0.9214, 0.4141, 0.9571], ["O", 0.3909, 0.7312, 0.6906], ["O", 0.6495, 0.2557, 0.7413], ["O", 0.9792, 0.032, 0.9637], ["O", 0.1216, 0.9715, 0.8261], ["Si", 0.1529, 0.8993, 0.8526], ["N", 0.9611, 0.4648, 0.8277], ["O", 0.7109, 0.2544, 0.802], ["Si", 0.2338, 0.3931, 0.6648], ["O", 0.1149, 0.9619, 0.8807], ["O", 0.4891, 0.9786, 0.9635], ["Si", 0.5407, 0.7224, 0.7539], ["O", 0.8241, 0.4717, 0.768], ["O", 0.1563, 0.3133, 0.6368], ["O", 0.4706, 0.1017, 0.9165], ["O", 0.8522, 0.2004, 0.8442], ["N", 0.1341, 0.426, 0.7826], ["Si", 0.9164, 0.0562, 0.6594], ["Si", 0.3081, 0.4793, 0.7754], ["Si", 0.7868, 0.265, 0.9471], ["O", 0.3192, 0.2451, 0.8305], ["Nb", 0.874, 0.5682, 0.8549], ["O", 0.3896, 0.5495, 0.8652], ["N", 0.4323, 0.2316, 0.6427], ["Si", 0.254, 0.7107, 0.9182], ["Si", 0.6475, 0.8352, 0.8093], ["O", 0.5263, 0.343, 0.8928], ["O", 0.0141, 0.0426, 0.6366], ["Si", 0.0311, 0.7279, 0.6504], ["O", 0.5291, 0.7722, 0.8339], ["O", 0.7524, 0.6097, 0.959], ["O", 0.8791, 0.7354, 0.6366], ["O", 0.2051, 0.1359, 0.7822], ["Nb", 0.3845, 0.2304, 0.7653], ["Si", 0.3334, 0.4953, 0.9427], ["O", 0.699, 0.3063, 0.6368], ["N", 0.0706, 0.7173, 0.8557], ["O", 0.0865, 0.6106, 0.9189], ["O", 0.803, 0.0932, 0.6412], ["O", 0.8286, 0.9026, 0.6739], ["O", 0.6179, 0.8335, 0.6332], ["O", 0.5811, 0.8351, 0.779], ["O", 0.8359, 0.7268, 0.8692], ["O", 0.32, 0.7089, 0.6362], ["Nb", 0.7166, 0.5931, 0.7854], ["O", 0.0157, 0.6291, 0.7294], ["O", 0.015, 0.6767, 0.9726], ["O", 0.8068, 0.1286, 0.9601], ["O", 0.0588, 0.3859, 0.7236], ["Si", 0.5594, 0.2481, 0.7119], ["O", 0.7674, 0.2392, 0.9135], ["O", 0.05, 0.1654, 0.8208], ["Nb", 0.9229, 0.8911, 0.8891], ["O", 0.7985, 0.5763, 0.8208], ["Si", 0.512, 0.8659, 0.7061], ["Si", 0.0292, 0.3155, 0.7559], ["O", 0.3083, 0.0784, 0.961], ["O", 0.9552, 0.7882, 0.9222], ["O", 0.897, 0.7159, 0.7683], ["Si", 0.1041, 0.5358, 0.8065], ["O", 0.2991, 0.722, 0.8852], ["O", 0.4895, 0.5552, 0.9613], ["O", 0.7074, 0.7283, 0.8075], ["O", 0.8278, 0.5257, 0.8994], ["N", 0.395, 0.1677, 0.7253], ["N", 0.9698, 0.757, 0.6831], ["O", 0.3046, 0.9088, 0.8498], ["O", 0.2164, 0.303, 0.6935], ["N", 0.2484, 0.6345, 0.8289], ["O", 0.3617, 0.0353, 0.7698], ["O", 0.5524, 0.4706, 0.8469], ["O", 0.8462, 0.9743, 0.9152], ["Si", 0.346, 0.9984, 0.7363], ["O", 0.3256, 0.638, 0.9375], ["Si", 0.2372, 0.7384, 0.8547], ["O", 0.3729, 0.6218, 0.7563], ["O", 0.3533, 0.4284, 0.9142], ["Si", 0.1726, 0.129, 0.8155], ["Nb", 0.548, 0.4473, 0.6616], ["O", 0.3294, 0.3695, 0.7562], ["Si", 0.4521, 0.3955, 0.8197], ["N", 0.6976, 0.8307, 0.9604], ["Nb", 0.5033, 0.493, 0.8867], ["Si", 0.3884, 0.0106, 0.9438], ["Si", 0.0712, 0.2532, 0.7105], ["Si", 0.6381, 0.9691, 0.649], ["O", 0.5941, 0.811, 0.7252], ["O", 0.2763, 0.8536, 0.9319], ["O", 0.6269, 0.5117, 0.626], ["O", 0.8676, 0.2542, 0.7636], ["Si", 0.8132, 0.3094, 0.8304], ["O", 0.6777, 0.6319, 0.6762], ["O", 0.5739, 0.1654, 0.6846], ["O", 0.5738, 0.0936, 0.8643], ["O", 0.158, 0.8612, 0.635], ["O", 0.09, 0.6444, 0.7841], ["O", 0.5968, 0.3953, 0.6979], ["Si", 0.8292, 0.7586, 0.6691], ["Nb", 0.6103, 0.2159, 0.8899], ["Si", 0.7532, 0.3002, 0.7688], ["O", 0.744, 0.3564, 0.8564], ["O", 0.401, 0.4815, 0.6586], ["Si", 0.6512, 0.67, 0.947], ["O", 0.5359, 0.0312, 0.6367], ["N", 0.3919, 0.5057, 0.808], ["Si", 0.8957, 0.0891, 0.8348], ["O", 0.7767, 0.9886, 0.8129], ["O", 0.6278, 0.6443, 0.9128], ["O", 0.6157, 0.6284, 0.7567], ["O", 0.8987, 0.999, 0.8612], ["O", 0.1804, 0.5001, 0.6725], ["Nb", 0.9291, 0.6177, 0.9316], ["O", 0.9589, 0.1613, 0.6861], ["Si", 0.9703, 0.6232, 0.7621], ["O", 0.9975, 0.5796, 0.6367], ["O", 0.6228, 0.9646, 0.6825], ["O", 0.2109, 0.3855, 0.9623], ["Si", 0.2665, 0.6655, 0.6679]]}, "definitions": "The barrier for holes is the channel's valence edge less the insulator's, and that for electrons is the insulator's conduction edge less the channel's. By our own rule, the glass's valence edge passes over one filled level for every 20 anions, which in oxides usually puts it 0.2 to 0.7 eV under the highest, and with nitrogen can put it further. Its conduction edge passes over up to as many empty levels that are spread over fewer than ten atoms.", "run_times": ["r²SCAN and HSE06 on the channel's crystal (4 atoms): 11 s on 16 vCPUs (Intel Xeon).", "melt, quench and vibrations of the glass with PET-MAD, 6 runs (120 atoms): 1,281 to 1,448 s each on 4 vCPUs (Intel Xeon).", "r²SCAN relaxation of the glass in the DFT code, 6 runs (120 atoms): 197 to 695 s each on 16 vCPUs (AMD EPYC, Intel Xeon).", "levels of the glass in the DFT code, once with HSE06 and twice with dielectric-dependent PBE0, 6 runs (120 atoms): 261 to 996 s each on 16 vCPUs (AMD EPYC, Intel Xeon).", "melt and quench of the insulator on the channel with PET-MAD, 10 runs (296 atoms): 932 to 1,786 s each on 16 vCPUs (AMD EPYC, Intel Xeon).", "r²SCAN relaxation of the stack in the DFT code, 10 runs (386 atoms): 459 to 1,444 s each on 16 vCPUs (AMD EPYC, Intel Xeon)."]}